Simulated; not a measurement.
{"formula": "HgCdPCl2", "space_group": "C2/m", "property": "relaxed structure and formation energy", "method": {"name": "r²SCAN+rVV10", "program": "dft"}, "notes": ["A learned potential took the relaxation's first steps, and DFT finished it. No distortion of lower symmetry was looked for, except any that an order of spins or orbitals brings, so the crystal may be unstable against one.", "The values with spin–orbit coupling rest on a further run, with no atom moved. All the others leave it out.", "The hull is built from a list of measured and predicted phases of these elements, in the same method. Most of those were relaxed by a learned potential and then loosely by DFT, which in a few left the potential's cell as it was.", "A label such as Cl1 counts that element's sites, in the structure's order.", "Our list of phases has no other structure of this formula, so none was compared.", "The gap in r²SCAN+rVV10 is typically 20 to 30% too narrow, by our tests."], "structure": {"cell": {"a": 8.51, "b": 7.837, "c": 7.825, "beta": 115.85}, "sites": [["Hg", "4e", 0.25, 0.25, 0], ["Cd", "4i", 0.2014, 0, 0.4384], ["P", "4i", 0.1401, 0, 0.0926], ["Cl", "4h", 0, 0.2279, 0.5], ["Cl", "4i", 0.3974, 0, 0.7777]], "relaxed_in": "r²SCAN+rVV10", "before_relaxation": {"source": "a calculated one, made by putting other elements into a structure from the Materials Project or the Crystallography Open Database and relaxing it with the learned potential PET-OMat", "space_group": "C2/m", "cell": {"a": 8.813, "b": 8.04, "c": 7.834, "beta": 115.11}, "sites": [["Hg", "4e", 0.25, 0.25, 0], ["Cd", "4i", 0.1896, 0, 0.4373], ["P", "4i", 0.1366, 0, 0.0894], ["Cl", "4h", 0, 0.2257, 0.5], ["Cl", "4i", 0.3918, 0, 0.7725]]}}, "values": {"formation_energy_eV_per_atom": -0.841, "energy_above_hull_meV_per_atom": 19, "cohesive_energy_eV_per_atom": 2.49, "band_gap_eV": 2.38, "gap_is_direct": false, "least_direct_gap_eV": 2.83, "density_g_per_cm3": 5.87, "volume_Å3_per_atom": 23.48, "magnetic_order": "none", "formation_energy_with_spin_orbit_eV_per_atom": -0.844, "band_gap_with_spin_orbit_eV": 2.4, "least_direct_gap_with_spin_orbit_eV": 2.82, "dimensions_of_bonding": 3, "is_polar": false, "nearest_neighbours_Å": {"P–P": 2.18, "Hg–P": 2.41, "Cd–Cl": 2.44}, "neighbours": {"Hg": "2 P at 2.41 Å (180° apart) and 2 Cl at 3.22 Å [HgP₂Cl₂, flat, with angles of 88, 92 and 180°; 2 more Cl at 3.36 Å]", "Cd": "5 Cl (1 at 2.44, 2 at 2.66 and 2 at 3.19 Å) and 1 P at 2.52 Å [CdCl₅P octahedron, uneven bonds, angles 73 to 110°]", "P": "1 P at 2.18 Å, 2 Hg at 2.41 Å and 1 Cd at 2.52 Å", "Cl1": "4 Cd (2 at 2.66 and 2 at 3.19 Å, the nearest two 96° apart)", "Cl2": "1 Cd at 2.44 Å and 2 Hg at 3.22 Å"}, "shortest_distances_of_other_pairs_Å": {"Hg–Hg": 3.92, "Cd–Cd": 3.94}, "lowest_mixture_of_other_formulas": [{"formula": "CdCl2", "space_group": "R-3m", "share_of_atoms": 0.54, "formation_energy_eV_per_atom": -1.429, "structure_is_from": "the Materials Project"}, {"formula": "Hg2P3Cl", "space_group": "C2/c", "share_of_atoms": 0.24, "formation_energy_eV_per_atom": -0.312, "structure_is_from": "the Materials Project"}, {"formula": "Hg", "share_of_atoms": 0.12}, {"formula": "CdP4", "space_group": "P2_1/c", "share_of_atoms": 0.1, "formation_energy_eV_per_atom": -0.136, "structure_is_from": "the Materials Project"}], "energy_above_that_mixture_meV_per_atom": 19}, "notes_on_the_results": {"notes": ["Through its 2 P and 2 Cl, Hg shares edges with 2 Hg, and corners with 4 Cd. Through its 1 P and 5 Cl, Cd shares edges with 4 Cd, and corners with 4 Hg and 4 Cd (Cd–Cl–Cd 163°).", "The formation energy is relative to solid Hg, hcp Cd, black P (measured enthalpies usually start from red P or else from white P, which lies higher) and Cl₂ molecules.", "No moments survive from a start with parallel spins.", "The band gap is indirect, from the zone-boundary point k = (0.5, 0.5, −0.5) to a point near k = (0.35, 0.01, 0). The least direct gap lies at a point near k = (0.45, 0, 0.02). Here k is in the reciprocal axes of the conventional cell."], "on_the_method": {"known_error": "On compounds with a large volume per atom in our tests, it missed measured formation enthalpies by 0.06 eV per atom and volumes by 1.7% on average. Its competing phases and elements may have used any of our builds. Put on one zero, their energies agreed within 0.13 meV per atom in nine of ten, but about one magnetic run in fifty ended in another state."}}, "run_times": {"relaxation_and_ground_state": ["r²SCAN+rVV10 single point, 2 runs (10 atoms): 7 s (32 k-points) and 15 s (45 k-points, spin-polarised) on 4 vCPUs (Intel Xeon).", "r²SCAN+rVV10 single point (10 atoms, 192 k-points): 6 s on 16 vCPUs (Intel Xeon).", "r²SCAN+rVV10 relaxation (10 atoms, 45 k-points, 7 steps): 7 s on 16 vCPUs (Intel Xeon).", "r²SCAN+rVV10 single point with band energies, 2 runs (10 atoms, 45 k-points): 5 s (bands at 52 k-points) and 8 s (bands at 107 k-points) on 16 vCPUs (Intel Xeon).", "r²SCAN+rVV10 single point with band energies (10 atoms, 45 k-points, bands at 34 k-points): 17 s on 4 vCPUs (Intel Xeon).", "r²SCAN+rVV10+SOC single point with band energies (10 atoms, 32 k-points, bands at 13 k-points): 8 s on 16 vCPUs (Intel Xeon).", "Together these used 12 vCPU-minutes."]}}